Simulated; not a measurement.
{"material": "Si₀.₉₀₆₂₅Sn₀.₀₉₃₇₅/Si₀.₇₈₁₂₅Ge₀.₂₁₈₇₅ on Si(001)", "family": "junctions of silicon, germanium and tin", "design": {"substrate": "Si", "face": "001", "first": "Si0.90625Sn0.09375", "second": "Si0.78125Ge0.21875"}, "junction": "Si₀.₉₀₆₂₅Sn₀.₀₉₃₇₅/Si₀.₇₈₁₂₅Ge₀.₂₁₈₇₅ on Si(001)", "substrate": "Si", "face": "001", "method": "VASP. Each layer is strained to the substrate's lattice and relaxed in r²SCAN+rVV10. Its band edges are HSE06's, plus the shift that spin–orbit coupling gives the valence edge in r²SCAN. A superlattice of the two, relaxed in r²SCAN, lines them up. An alloy's conduction edge is the centre of its lowest unfolded valley. Its valence edge comes from the centre of its cell's three top levels, split again by the standard three-band formula, with its parents' calculated splitting under this strain and the cell's own strength of spin–orbit coupling.", "check_against_measurements": {"summary": "Against 19 measured junctions on (001), the barrier for holes missed by 0.10 eV on average, which passed narrowly. Most were measured by only one laboratory each, 17 have pure silicon as one side, and only three differ in tin, by up to 10%. The four barriers for electrons all join silicon to alloys with at most 35% germanium, so those in germanium-rich or tin alloys are unchecked, as are junctions of germanium with its tin alloys, the (110) face and the gaps.", "properties": {"barrier for holes": {"bar": "met", "least_change_taken_as_resolved": "0.2 eV"}, "barrier for electrons": {"bar": "missed, with only four measured junctions against the six needed, though those were 0.05 eV off on average", "least_change_taken_as_resolved": "0.2 eV"}}}, "limits": "The atoms are at rest and the interfaces abrupt. Each layer is taken as coherent and uniform, whether or not it could be grown so. This method's gaps are mostly too small, by up to about 0.3 eV in cubic III–V compounds, 0.5 in cubic II–VI ones and 0.9 in ZnO, so it can close a narrow gap that is really open. Against the centre of the top levels in cells of 256 atoms, in r²SCAN without spin–orbit coupling, an alloy's valence edge was mostly within 0.04 eV, but up to 0.12 too low in alloys of very unlike anions, whose highest, partly localised level lay up to 0.18 above it. The small cell also mixes the valleys, so the conduction edge can lie 0.3 eV above the cell's lowest level, and is then uncertain by about 0.1.", "definition": "A barrier is the step in energy that a carrier meets in passing from the first layer into the second, as the mean of the superlattice's two interfaces. For electrons it is the second layer's conduction edge less the first's, and for holes the first layer's valence edge less the second's.", "barriers_eV": {"HSE06": {"electrons": 0.095, "holes": 0.145}, "HSE06 with spin–orbit coupling": {"electrons": 0.095, "holes": 0.168}}, "alignment_as_calculated": "of type I, with both carriers in the first layer, though its smaller barrier is near enough to zero for the method's error to change the type", "first_layer": {"material": "Si0.90625Sn0.09375", "cell": "one special quasirandom structure of 32 atoms", "unstrained_a_by_Vegards_law_A": 5.535, "mean_strain_in_plane_percent": -1.86, "strain_along_growth_axis_percent": 1.33, "mean_tensile_stress_in_plane_GPa": -3.2, "mean_bond_lengths_A": {"Si–Si": 2.35, "Si–Sn": 2.509, "Sn–Sn": 2.676}, "band_gap_eV": {"HSE06": 0.752, "HSE06 with spin–orbit coupling": 0.693}, "HSE06_valleys_above_conduction_edge_eV": {"Δ": [0.0, 0.0, 0.21], "X": [0.1, 0.11, 0.27], "L": [0.98, 1.01, 1.0, 1.01], "Γ": [2.0]}, "splitting_of_top_two_valence_bands_from_its_parents_under_this_strain_eV": 0.089, "small_cells_own_highest_level_above_the_valence_edge_eV": 0.079, "structure_before_relaxing": {"cell_A": [[7.682, 0.0, 0.0], [0.0, 7.682, 0.0], [0.0, 0.0, 11.267]], "symbols": ["Si", "Si", "Si", "Si", "Si", "Si", "Si", "Si", "Si", "Si", "Si", "Si", "Si", "Si", "Si", "Si", "Si", "Si", "Si", "Si", "Si", "Si", "Sn", "Si", "Si", "Si", "Si", "Si", "Si", "Sn", "Si", "Sn"], "positions_A": [[0.0, 0.0, 0.704], [1.92, 0.0, 2.113], [1.92, 1.92, 3.521], [0.0, 1.92, 4.929], [0.0, 0.0, 6.338], [1.92, 0.0, 7.746], [1.92, 1.92, 9.155], [0.0, 1.92, 10.563], [0.0, 3.841, 0.704], [1.92, 3.841, 2.113], [1.92, 5.762, 3.521], [0.0, 5.762, 4.929], [0.0, 3.841, 6.338], [1.92, 3.841, 7.746], [1.92, 5.762, 9.155], [0.0, 5.762, 10.563], [3.841, 0.0, 0.704], [5.762, 0.0, 2.113], [5.762, 1.92, 3.521], [3.841, 1.92, 4.929], [3.841, 0.0, 6.338], [5.762, 0.0, 7.746], [5.762, 1.92, 9.155], [3.841, 1.92, 10.563], [3.841, 3.841, 0.704], [5.762, 3.841, 2.113], [5.762, 5.762, 3.521], [3.841, 5.762, 4.929], [3.841, 3.841, 6.338], [5.762, 3.841, 7.746], [5.762, 5.762, 9.155], [3.841, 5.762, 10.563]]}, "structure_after_relaxing": {"cell_A": [[7.682, 0.0, 0.0], [0.0, 7.682, 0.0], [0.0, 0.0, 11.217]], "symbols": ["Si", "Si", "Si", "Si", "Si", "Si", "Si", "Si", "Si", "Si", "Si", "Si", "Si", "Si", "Si", "Si", "Si", "Si", "Si", "Si", "Si", "Si", "Sn", "Si", "Si", "Si", "Si", "Si", "Si", "Sn", "Si", "Sn"], "positions_A": [[0.041, -0.013, 0.749], [1.9, -0.006, 2.157], [1.902, 1.899, 3.499], [0.021, 1.895, 4.871], [0.025, 0.003, 6.257], [1.903, 0.017, 7.688], [1.913, 1.918, 9.124], [0.132, 1.914, 10.645], [0.021, 3.867, 0.728], [1.899, 3.847, 2.162], [1.917, 5.78, 3.488], [0.034, 5.777, 4.86], [0.136, 3.828, 6.154], [1.898, 3.816, 7.678], [1.813, 5.757, 9.001], [0.036, 5.786, 10.529], [3.807, 0.085, 0.857], [5.784, 0.016, 2.134], [5.78, 1.919, 3.529], [3.82, 1.895, 4.874], [3.82, -0.02, 6.283], [5.783, -0.07, 7.583], [5.747, 1.817, 9.237], [3.691, 1.91, 10.662], [3.82, 3.76, 0.836], [5.782, 3.823, 2.133], [5.762, 5.76, 3.507], [3.803, 5.776, 4.858], [3.7, 3.847, 6.181], [5.775, 3.918, 7.581], [5.892, 5.884, 9.099], [3.829, 5.778, 10.526]]}}, "second_layer": {"material": "Si0.78125Ge0.21875", "cell": "one special quasirandom structure of 32 atoms", "unstrained_a_by_Vegards_law_A": 5.48, "mean_strain_in_plane_percent": -0.88, "strain_along_growth_axis_percent": 0.46, "mean_tensile_stress_in_plane_GPa": -1.4, "mean_bond_lengths_A": {"Ge–Ge": 2.423, "Si–Ge": 2.381, "Si–Si": 2.348}, "band_gap_eV": {"HSE06": 0.992, "HSE06 with spin–orbit coupling": 0.956}, "HSE06_valleys_above_conduction_edge_eV": {"Δ": [0.0, 0.0, 0.11], "X": [0.1, 0.13, 0.2], "L": [0.89, 0.89, 0.89, 0.9], "Γ": [2.12]}, "splitting_of_top_two_valence_bands_from_its_parents_under_this_strain_eV": 0.049, "small_cells_own_highest_level_above_the_valence_edge_eV": -0.003, "structure_before_relaxing": {"cell_A": [[7.682, 0.0, 0.0], [0.0, 7.682, 0.0], [0.0, 0.0, 11.051]], "symbols": ["Si", "Si", "Si", "Si", "Si", "Si", "Si", "Si", "Si", "Si", "Ge", "Si", "Si", "Si", "Ge", "Si", "Si", "Si", "Si", "Si", "Si", "Si", "Si", "Ge", "Ge", "Si", "Si", "Si", "Ge", "Ge", "Ge", "Si"], "positions_A": [[0.0, 0.0, 0.691], [1.92, 0.0, 2.072], [1.92, 1.92, 3.453], [0.0, 1.92, 4.835], [0.0, 0.0, 6.216], [1.92, 0.0, 7.598], [1.92, 1.92, 8.979], [0.0, 1.92, 10.36], [0.0, 3.841, 0.691], [1.92, 3.841, 2.072], [1.92, 5.762, 3.453], [0.0, 5.762, 4.835], [0.0, 3.841, 6.216], [1.92, 3.841, 7.598], [1.92, 5.762, 8.979], [0.0, 5.762, 10.36], [3.841, 0.0, 0.691], [5.762, 0.0, 2.072], [5.762, 1.92, 3.453], [3.841, 1.92, 4.835], [3.841, 0.0, 6.216], [5.762, 0.0, 7.598], [5.762, 1.92, 8.979], [3.841, 1.92, 10.36], [3.841, 3.841, 0.691], [5.762, 3.841, 2.072], [5.762, 5.762, 3.453], [3.841, 5.762, 4.835], [3.841, 3.841, 6.216], [5.762, 3.841, 7.598], [5.762, 5.762, 8.979], [3.841, 5.762, 10.36]]}, "structure_after_relaxing": {"cell_A": [[7.682, 0.0, 0.0], [0.0, 7.682, 0.0], [0.0, 0.0, 11.011]], "symbols": ["Si", "Si", "Si", "Si", "Si", "Si", "Si", "Si", "Si", "Si", "Ge", "Si", "Si", "Si", "Ge", "Si", "Si", "Si", "Si", "Si", "Si", "Si", "Si", "Ge", "Ge", "Si", "Si", "Si", "Ge", "Ge", "Ge", "Si"], "positions_A": [[0.0, 0.01, 0.698], [1.913, 0.023, 2.05], [1.914, 1.909, 3.435], [0.003, 1.913, 4.807], [-0.003, 0.007, 6.183], [1.913, 0.02, 7.54], [1.888, 1.913, 8.923], [0.0, 1.912, 10.326], [-0.004, 3.83, 0.694], [1.893, 3.816, 2.075], [1.911, 5.771, 3.441], [-0.019, 5.769, 4.837], [0.021, 3.836, 6.164], [1.893, 3.822, 7.564], [1.913, 5.768, 8.947], [0.004, 5.768, 10.373], [3.84, -0.013, 0.718], [5.769, 0.0, 2.07], [5.769, 1.913, 3.441], [3.839, 1.894, 4.781], [3.844, 0.011, 6.187], [5.769, 0.025, 7.545], [5.792, 1.89, 8.945], [3.84, 1.89, 10.298], [3.844, 3.853, 0.714], [5.789, 3.84, 2.095], [5.773, 5.768, 3.447], [3.862, 5.789, 4.812], [3.82, 3.832, 6.168], [5.79, 3.819, 7.572], [5.768, 5.797, 8.971], [3.835, 5.787, 10.349]]}}, "superlattice_before_relaxing": {"cell_A": [[7.682, 0.0, 0.0], [0.0, 7.682, 0.0], [0.0, 0.0, 33.341]], "symbols": ["Si", "Si", "Si", "Si", "Si", "Si", "Si", "Si", "Si", "Si", "Si", "Si", "Si", "Si", "Si", "Si", "Si", "Si", "Si", "Si", "Si", "Si", "Sn", "Si", "Si", "Si", "Si", "Si", "Si", "Sn", "Si", "Sn", "Si", "Si", "Si", "Si", "Si", "Si", "Si", "Si", "Si", "Si", "Si", "Si", "Si", "Si", "Si", "Si", "Si", "Si", "Si", "Si", "Si", "Si", "Si", "Si", "Si", "Si", "Ge", "Si", "Si", "Si", "Ge", "Si", "Si", "Si", "Si", "Si", "Si", "Si", "Si", "Ge", "Ge", "Si", "Si", "Si", "Ge", "Ge", "Ge", "Si", "Si", "Si", "Si", "Si", "Si", "Si", "Ge", "Si", "Si", "Si", "Si", "Si", "Ge", "Si", "Si", "Si"], "positions_A": [[0.041, 7.669, 0.749], [1.9, 7.676, 2.157], [1.902, 1.899, 3.499], [0.021, 1.895, 4.871], [0.025, 0.003, 6.257], [1.903, 0.017, 7.688], [1.913, 1.918, 9.124], [0.132, 1.914, 10.645], [0.021, 3.867, 0.728], [1.899, 3.847, 2.162], [1.917, 5.78, 3.488], [0.034, 5.777, 4.86], [0.136, 3.828, 6.154], [1.898, 3.816, 7.678], [1.813, 5.757, 9.001], [0.036, 5.786, 10.529], [3.807, 0.085, 0.857], [5.784, 0.016, 2.134], [5.78, 1.919, 3.529], [3.82, 1.895, 4.874], [3.82, 7.662, 6.283], [5.783, 7.612, 7.583], [5.747, 1.817, 9.237], [3.691, 1.91, 10.662], [3.82, 3.76, 0.836], [5.782, 3.823, 2.133], [5.762, 5.76, 3.507], [3.803, 5.776, 4.858], [3.7, 3.847, 6.181], [5.775, 3.918, 7.581], [5.892, 5.884, 9.099], [3.829, 5.778, 10.526], [0.041, 7.669, 11.966], [1.9, 7.676, 13.374], [1.902, 1.899, 14.716], [0.021, 1.895, 16.088], [0.021, 3.867, 11.946], [1.899, 3.847, 13.379], [1.917, 5.78, 14.705], [0.034, 5.777, 16.077], [3.807, 0.085, 12.074], [5.784, 0.016, 13.351], [5.78, 1.919, 14.746], [3.82, 1.895, 16.091], [3.82, 3.76, 12.054], [5.782, 3.823, 13.351], [5.762, 5.76, 14.724], [3.803, 5.776, 16.075], [0.0, 0.01, 17.524], [1.913, 0.023, 18.876], [1.914, 1.909, 20.261], [0.003, 1.913, 21.633], [7.679, 0.007, 23.009], [1.913, 0.02, 24.365], [1.888, 1.913, 25.749], [0.0, 1.912, 27.152], [7.678, 3.83, 17.52], [1.893, 3.816, 18.9], [1.911, 5.771, 20.266], [7.663, 5.769, 21.662], [0.021, 3.836, 22.99], [1.893, 3.822, 24.39], [1.913, 5.768, 25.773], [0.004, 5.768, 27.199], [3.84, 7.669, 17.543], [5.769, 0.0, 18.895], [5.769, 1.913, 20.266], [3.839, 1.894, 21.607], [3.844, 0.011, 23.013], [5.769, 0.025, 24.371], [5.792, 1.89, 25.771], [3.84, 1.89, 27.123], [3.844, 3.853, 17.54], [5.789, 3.84, 18.921], [5.773, 5.768, 20.273], [3.862, 5.789, 21.638], [3.82, 3.832, 22.993], [5.79, 3.819, 24.398], [5.768, 5.797, 25.797], [3.835, 5.787, 27.175], [0.0, 0.01, 28.534], [1.913, 0.023, 29.886], [1.914, 1.909, 31.271], [0.003, 1.913, 32.643], [7.678, 3.83, 28.53], [1.893, 3.816, 29.911], [1.911, 5.771, 31.277], [7.663, 5.769, 32.673], [3.84, 7.669, 28.554], [5.769, 0.0, 29.906], [5.769, 1.913, 31.277], [3.839, 1.894, 32.618], [3.844, 3.853, 28.55], [5.789, 3.84, 29.931], [5.773, 5.768, 31.283], [3.862, 5.789, 32.648]]}, "superlattice_after_relaxing": {"cell_A": [[7.682, 0.0, 0.0], [0.0, 7.682, 0.0], [0.0, 0.0, 33.341]], "symbols": ["Si", "Si", "Si", "Si", "Si", "Si", "Si", "Si", "Si", "Si", "Si", "Si", "Si", "Si", "Si", "Si", "Si", "Si", "Si", "Si", "Si", "Si", "Sn", "Si", "Si", "Si", "Si", "Si", "Si", "Sn", "Si", "Sn", "Si", "Si", "Si", "Si", "Si", "Si", "Si", "Si", "Si", "Si", "Si", "Si", "Si", "Si", "Si", "Si", "Si", "Si", "Si", "Si", "Si", "Si", "Si", "Si", "Si", "Si", "Ge", "Si", "Si", "Si", "Ge", "Si", "Si", "Si", "Si", "Si", "Si", "Si", "Si", "Ge", "Ge", "Si", "Si", "Si", "Ge", "Ge", "Ge", "Si", "Si", "Si", "Si", "Si", "Si", "Si", "Ge", "Si", "Si", "Si", "Si", "Si", "Ge", "Si", "Si", "Si"], "positions_A": [[-0.024, 7.686, 0.737], [1.931, 7.683, 2.037], [1.938, 1.883, 3.434], [0.032, 1.888, 4.804], [0.033, 0.008, 6.224], [1.899, 0.02, 7.676], [1.912, 1.918, 9.117], [0.14, 1.914, 10.648], [-0.012, 3.829, 0.75], [1.928, 3.831, 2.094], [1.923, 5.789, 3.409], [0.054, 5.779, 4.824], [0.146, 3.818, 6.113], [1.893, 3.813, 7.663], [1.81, 5.757, 8.987], [0.042, 5.791, 10.524], [3.866, -0.002, 0.71], [5.753, -0.003, 2.132], [5.747, 1.914, 3.506], [3.812, 1.89, 4.869], [3.815, 7.656, 6.273], [5.789, 7.613, 7.565], [5.745, 1.815, 9.238], [3.681, 1.905, 10.671], [3.855, 3.835, 0.736], [5.756, 3.834, 2.135], [5.758, 5.757, 3.514], [3.786, 5.778, 4.833], [3.692, 3.85, 6.165], [5.782, 3.916, 7.559], [5.895, 5.886, 9.09], [3.823, 5.786, 10.526], [0.059, 7.668, 11.976], [1.886, 7.674, 13.449], [1.884, 1.935, 14.773], [-0.016, 1.932, 16.153], [0.028, 3.873, 11.944], [1.894, 3.858, 13.4], [1.91, 5.756, 14.789], [-0.024, 5.756, 16.126], [3.784, 0.085, 12.103], [5.792, 0.022, 13.336], [5.798, 1.923, 14.73], [3.855, 1.905, 16.073], [3.811, 3.763, 12.057], [5.785, 3.826, 13.337], [5.767, 5.766, 14.7], [3.86, 5.783, 16.097], [-0.016, -0.002, 17.489], [1.92, 0.022, 18.822], [1.915, 1.907, 20.226], [0.008, 1.912, 21.617], [7.681, 0.007, 23.003], [1.911, 0.02, 24.372], [1.886, 1.911, 25.763], [0.003, 1.906, 27.179], [7.664, 3.849, 17.516], [1.903, 3.824, 18.867], [1.922, 5.779, 20.24], [7.665, 5.773, 21.642], [0.024, 3.837, 22.981], [1.89, 3.821, 24.398], [1.912, 5.77, 25.789], [0.008, 5.771, 27.229], [3.855, 7.693, 17.472], [5.761, 0.002, 18.872], [5.767, 1.912, 20.253], [3.834, 1.891, 21.594], [3.842, 0.015, 23.016], [5.771, 0.026, 24.376], [5.796, 1.887, 25.789], [3.838, 1.887, 27.148], [3.857, 3.837, 17.487], [5.777, 3.844, 18.913], [5.761, 5.774, 20.262], [3.859, 5.794, 21.638], [3.817, 3.83, 22.993], [5.794, 3.817, 24.404], [5.77, 5.799, 25.815], [3.833, 5.789, 27.201], [0.006, 0.01, 28.582], [1.917, 0.023, 29.952], [1.916, 1.918, 31.344], [-0.013, 1.917, 32.705], [7.682, 3.827, 28.558], [1.89, 3.812, 29.955], [1.909, 5.758, 31.342], [7.649, 5.757, 32.736], [3.836, 7.668, 28.593], [5.766, -0.002, 29.951], [5.767, 1.919, 31.319], [3.855, 1.924, 32.693], [3.841, 3.851, 28.582], [5.793, 3.836, 29.959], [5.775, 5.756, 31.321], [3.876, 5.75, 32.707]]}, "run_times": ["r²SCAN+rVV10 relaxation of a strained layer in VASP, 2 runs (32 atoms): 1,055 to 1,111 s each on 16 vCPUs (AMD EPYC, Intel Xeon).", "r²SCAN and HSE06 levels of a strained layer in VASP, 2 runs (32 atoms): 499 to 829 s each on 16 vCPUs (AMD EPYC).", "r²SCAN levels of a strained layer, without and with spin–orbit coupling, in VASP, 2 runs (32 atoms): 323 to 353 s each on 16 vCPUs (AMD EPYC, Intel Xeon).", "r²SCAN relaxation of the superlattice in VASP (96 atoms): 535 s on 60 vCPUs (AMD EPYC)."]}